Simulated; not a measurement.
{"material": "amorphous Zr₀.₇Ti₀.₃O₂ on Ge", "family": "amorphous insulators on silicon, germanium and other cubic channels", "design": {"channel": "Ge", "host": "Zr", "guest": "Ti", "share": 0.3, "nitrogen": 0}, "what": "one periodic stack of amorphous Zr₀.₇Ti₀.₃O₂ and Ge(001), with two interfaces", "formula": "Ti12Zr28Ge88O96", "method": "A stack is periodic, with two abrupt interfaces on Ge(001), and has no native oxide, interlayer, hydrogen or fixed charge. The insulator has just enough extra anions to take the electrons of the faces' cut bonds. The insulator was melted and quenched between the faces by the learned potential PET-MAD, with every mass set to 25 u, under restraints that keep the channel whole, its back bonds free of anions, the anions apart and the film unpolarised. Then r²SCAN relaxed it for up to about eight steps at one k-point, with the channel's inner planes held, and lined up the two sides by the potentials at their atoms. The insulator's edges are medians over 6 cells of the glass alone, which PET-MAD quenched and r²SCAN relaxed. They are from PBE0 with 1/ε∞ of exact exchange, in one snapshot of PET-MAD's zero-point and 300 K vibrations. The channel's edges are HSE06's at r²SCAN's lattice, with the valence edge raised as spin–orbit coupling raises r²SCAN's. The code is our DFT code, but for the channel's lattice and spin–orbit shift and the glass's ε∞, which are VASP's.", "check_against_measurements": {"summary": "This method failed its check, against internal photoemission from one group on 12 channels and photoemission from seven groups on silicon. Between channels, a change in the insulator's conduction edge over the channel's valence edge was 0.68 eV off (root mean square), where 0.5 was allowed and predicting no change gives 0.70. A change of insulator was 0.69 eV off for electrons, against 0.64, and 0.87 for holes, against 0.92. Without silica, both were about twice as far off as predicting no change. Against internal photoemission, the conduction edges of insulators other than silica lay 0.5 eV too low on silicon, on average, and 0.5 eV too high on germanium. Barriers for holes were 0.7 eV too high on average, and Al₂O₃'s and HfO₂'s on silicon 0.9 to 2.3 eV too high. Nine of the alloy channels weren't compared, SiGe among them. The channel's gap, which the barrier for electrons subtracts, is unchecked, as are the density, the permittivity and the bonds.", "properties": {}}, "caveats": ["The potential feels no long-range field, and it sets where the ions near the interface end up, and so the interface's dipole. Melting eight pairs again in r²SCAN moved their mean barriers by up to 0.7 eV, and the standard errors leave that out.", "A stack has a gap if r²SCAN gives it over 0.3 eV at its one k-point. The others are averaged in, and the mean is unsound if they are the majority.", "By our own rule, a cell is partly crystallised if its cations' strongest Bragg peak is over half a perfect crystal's. Glassy ones have 0.15 to 0.4 of it, and some lie between.", "The hybrid's gaps of these glasses can miss those of real films by about 2 eV either way. Silica's is 9.9 eV against a measured 8.9 (Afanas'ev and Stesmans, 2000)."], "this_stack": {"electron_barrier_ev": 2.078, "hole_barrier_ev": 2.278, "r2scan_gap_at_one_k_point_ev": 0.879}, "mean_of_all_stacks": {"electron_barrier_ev": 1.775, "hole_barrier_ev": 2.583, "percent_with_a_gap": 100.0}, "partly_crystallised": false, "strongest_bragg_peak_of_the_cations": 0.276, "mean_atom_of_the_channel_faces": {"bonds_to_insulator_anions": 2.0, "bonds_to_insulator_cations": 0.0, "bonds_along_the_face": 0.0, "share_with_under_four_bonds": 0.0}, "largest_force_left_ev_angstrom": 0.1, "quench_ps": 13.8, "structure_from_learned_potential": {"lattice_angstrom": [[11.361, 0.0, 0.0], [0.0, 11.361, 0.0], [0.0, 0.0, 31.502]], "sites_fractional": [["Ge", 0.0424, 0.0204, 0.455], ["Ge", 0.247, 0.2312, 0.4453], ["Ge", 0.0244, 0.5061, 0.4405], ["Ge", 0.2363, 0.7145, 0.4593], ["Ge", 0.5362, 0.0129, 0.4527], ["Ge", 0.7429, 0.2294, 0.4502], ["Ge", 0.5356, 0.5112, 0.4588], ["Ge", 0.7361, 0.7337, 0.458], ["Ge", 0.1392, 0.3702, 0.3998], ["Ge", 0.3892, 0.1155, 0.406], ["Ge", 0.1372, 0.8668, 0.4111], ["Ge", 0.3872, 0.6196, 0.4127], ["Ge", 0.6323, 0.3752, 0.4077], ["Ge", 0.8879, 0.1178, 0.4086], ["Ge", 0.6349, 0.8675, 0.4076], ["Ge", 0.8773, 0.6331, 0.4082], ["Ge", 0.0004, 0.2487, 0.3607], ["Ge", 0.254, 0.9957, 0.3626], ["Ge", 0.0024, 0.7559, 0.3629], ["Ge", 0.262, 0.506, 0.3612], ["Ge", 0.503, 0.2527, 0.3619], ["Ge", 0.7547, 0.9986, 0.3626], ["Ge", 0.4999, 0.751, 0.3635], ["Ge", 0.7549, 0.5036, 0.3624], ["Ge", 0.125, 0.125, 0.3156], ["Ge", 0.375, 0.375, 0.3156], ["Ge", 0.125, 0.625, 0.3156], ["Ge", 0.375, 0.875, 0.3156], ["Ge", 0.625, 0.125, 0.3156], ["Ge", 0.875, 0.375, 0.3156], ["Ge", 0.625, 0.625, 0.3156], ["Ge", 0.875, 0.875, 0.3156], ["Ge", 0.0, 0.0, 0.2705], ["Ge", 0.25, 0.25, 0.2705], ["Ge", 0.0, 0.5, 0.2705], ["Ge", 0.25, 0.75, 0.2705], ["Ge", 0.5, 0.0, 0.2705], ["Ge", 0.75, 0.25, 0.2705], ["Ge", 0.5, 0.5, 0.2705], ["Ge", 0.75, 0.75, 0.2705], ["Ge", 0.125, 0.375, 0.2254], ["Ge", 0.375, 0.125, 0.2254], ["Ge", 0.125, 0.875, 0.2254], ["Ge", 0.375, 0.625, 0.2254], ["Ge", 0.625, 0.375, 0.2254], ["Ge", 0.875, 0.125, 0.2254], ["Ge", 0.625, 0.875, 0.2254], ["Ge", 0.875, 0.625, 0.2254], ["Ge", 0.0, 0.25, 0.1803], ["Ge", 0.25, 0.0, 0.1803], ["Ge", 0.0, 0.75, 0.1803], ["Ge", 0.25, 0.5, 0.1803], ["Ge", 0.5, 0.25, 0.1803], ["Ge", 0.75, 0.0, 0.1803], ["Ge", 0.5, 0.75, 0.1803], ["Ge", 0.75, 0.5, 0.1803], ["Ge", 0.125, 0.125, 0.1352], ["Ge", 0.375, 0.375, 0.1352], ["Ge", 0.125, 0.625, 0.1352], ["Ge", 0.375, 0.875, 0.1352], ["Ge", 0.625, 0.125, 0.1352], ["Ge", 0.875, 0.375, 0.1352], ["Ge", 0.625, 0.625, 0.1352], ["Ge", 0.875, 0.875, 0.1352], ["Ge", 0.0015, 0.0014, 0.0877], ["Ge", 0.2495, 0.2491, 0.0857], ["Ge", 0.9974, 0.5023, 0.0879], ["Ge", 0.248, 0.754, 0.0943], ["Ge", 0.4968, 0.0032, 0.089], ["Ge", 0.7526, 0.2466, 0.0904], ["Ge", 0.4975, 0.5017, 0.0907], ["Ge", 0.7503, 0.7519, 0.0878], ["Ge", 0.1297, 0.386, 0.0412], ["Ge", 0.3708, 0.1154, 0.0385], ["Ge", 0.1335, 0.8714, 0.0462], ["Ge", 0.3711, 0.6359, 0.0509], ["Ge", 0.6186, 0.3686, 0.0491], ["Ge", 0.8809, 0.1313, 0.042], ["Ge", 0.6324, 0.8897, 0.0446], ["Ge", 0.8648, 0.6208, 0.0404], ["Ge", 0.9832, 0.2813, 0.9979], ["Ge", 0.2787, 0.9514, 0.9921], ["Ge", 0.0191, 0.7343, 0.0038], ["Ge", 0.2383, 0.5416, 0.0003], ["Ge", 0.5125, 0.2383, 0.9998], ["Ge", 0.7315, 0.0357, 0.9958], ["Ge", 0.4962, 0.7629, 0.0077], ["Ge", 0.7463, 0.4681, 0.9987], ["O", 0.4558, 0.6982, 0.8917], ["O", 0.5971, 0.4625, 0.5994], ["O", 0.4646, 0.4504, 0.6701], ["O", 0.0103, 0.7602, 0.755], ["Zr", 0.1164, 0.9588, 0.6506], ["O", 0.1354, 0.9646, 0.7201], ["Zr", 0.4522, 0.008, 0.5594], ["O", 0.1245, 0.6361, 0.9803], ["O", 0.3392, 0.5308, 0.9592], ["O", 0.0048, 0.035, 0.8853], ["Ti", 0.8774, 0.3322, 0.796], ["O", 0.3989, 0.6401, 0.6374], ["O", 0.3779, 0.4254, 0.8783], ["O", 0.5049, 0.1902, 0.5464], ["Zr", 0.7203, 0.8383, 0.8423], ["Zr", 0.6983, 0.1455, 0.5481], ["Zr", 0.6619, 0.0852, 0.8994], ["O", 0.0388, 0.9561, 0.5903], ["Zr", 0.2377, 0.4637, 0.8374], ["O", 0.3058, 0.3529, 0.5748], ["O", 0.8163, 0.2203, 0.902], ["O", 0.8529, 0.7727, 0.8713], ["Ti", 0.2919, 0.9648, 0.7295], ["O", 0.2427, 0.314, 0.7999], ["O", 0.9814, 0.308, 0.8375], ["Ti", 0.5518, 0.5779, 0.6374], ["O", 0.3284, 0.9553, 0.8526], ["Zr", 0.5279, 0.4676, 0.7325], ["O", 0.6437, 0.1412, 0.771], ["O", 0.9521, 0.4131, 0.4758], ["O", 0.5963, 0.9038, 0.8819], ["O", 0.4529, 0.8712, 0.6028], ["Ti", 0.3073, 0.4948, 0.6711], ["O", 0.4952, 0.443, 0.5071], ["O", 0.8856, 0.9683, 0.7453], ["O", 0.444, 0.3034, 0.9562], ["O", 0.6369, 0.621, 0.4754], ["O", 0.435, 0.1926, 0.8311], ["O", 0.9238, 0.4395, 0.7547], ["O", 0.9911, 0.8276, 0.6713], ["O", 0.0276, 0.9834, 0.5089], ["Zr", 0.5103, 0.602, 0.8328], ["Zr", 0.5705, 0.277, 0.8032], ["O", 0.1098, 0.0775, 0.8012], ["O", 0.0941, 0.7528, 0.881], ["Zr", 0.4932, 0.5557, 0.9299], ["O", 0.2092, 0.8022, 0.6371], ["O", 0.0834, 0.4732, 0.548], ["O", 0.3198, 0.1056, 0.757], ["O", 0.5083, 0.8165, 0.6856], ["Ti", 0.105, 0.2267, 0.6638], ["O", 0.5653, 0.6645, 0.9734], ["Ti", 0.3793, 0.8075, 0.6475], ["O", 0.0435, 0.2342, 0.95], ["O", 0.7847, 0.2657, 0.583], ["O", 0.044, 0.3362, 0.6298], ["O", 0.0312, 0.6809, 0.5961], ["Zr", 0.628, 0.7613, 0.7335], ["Zr", 0.7361, 0.3907, 0.8935], ["O", 0.6279, 0.7001, 0.6147], ["O", 0.3194, 0.2861, 0.4901], ["O", 0.3191, 0.9602, 0.6729], ["O", 0.6185, 0.0252, 0.5901], ["O", 0.7357, 0.85, 0.6882], ["Zr", 0.4219, 0.9006, 0.8994], ["Ti", 0.4133, 0.3229, 0.5335], ["Zr", 0.2676, 0.1105, 0.8252], ["Ti", 0.7502, 0.4173, 0.6012], ["O", 0.2262, 0.9451, 0.9388], ["O", 0.8765, 0.1803, 0.7735], ["O", 0.1436, 0.1357, 0.4703], ["Ti", 0.0048, 0.6, 0.7633], ["O", 0.1905, 0.5215, 0.626], ["O", 0.7963, 0.686, 0.7381], ["O", 0.2499, 0.7381, 0.5142], ["O", 0.2401, 0.1993, 0.8801], ["O", 0.6318, 0.1522, 0.9773], ["Ti", 0.8972, 0.8209, 0.7192], ["O", 0.6579, 0.4545, 0.9522], ["O", 0.688, 0.896, 0.7759], ["O", 0.4062, 0.8605, 0.9739], ["O", 0.9782, 0.5891, 0.6984], ["O", 0.1322, 0.5916, 0.4694], ["O", 0.8041, 0.4437, 0.6531], ["Ti", 0.7593, 0.0465, 0.7817], ["Zr", 0.299, 0.6543, 0.7573], ["Zr", 0.9899, 0.2033, 0.8905], ["O", 0.7398, 0.3495, 0.8263], ["O", 0.6322, 0.5911, 0.6931], ["O", 0.5203, 0.4498, 0.8002], ["Zr", 0.0861, 0.6678, 0.6544], ["O", 0.1104, 0.5063, 0.8726], ["Zr", 0.8041, 0.5131, 0.7098], ["O", 0.693, 0.4066, 0.7418], ["O", 0.3332, 0.4736, 0.7344], ["O", 0.8204, 0.0399, 0.5357], ["O", 0.8444, 0.4848, 0.5628], ["Zr", 0.1018, 0.6557, 0.54], ["O", 0.4847, 0.6441, 0.7541], ["O", 0.8648, 0.5008, 0.8993], ["O", 0.9766, 0.8311, 0.9632], ["O", 0.4768, 0.0691, 0.9137], ["O", 0.6022, 0.5141, 0.8784], ["O", 0.7675, 0.8213, 0.501], ["O", 0.1507, 0.5601, 0.7804], ["O", 0.2869, 0.0486, 0.5533], ["O", 0.9263, 0.5947, 0.8132], ["Zr", 0.6591, 0.8653, 0.6288], ["O", 0.6387, 0.1227, 0.4731], ["Zr", 0.0645, 0.8903, 0.9126], ["O", 0.06, 0.2483, 0.5536], ["Zr", 0.4081, 0.2526, 0.8951], ["O", 0.6343, 0.7085, 0.8122], ["O", 0.2521, 0.3372, 0.6747], ["O", 0.0042, 0.1015, 0.677], ["Zr", 0.2942, 0.2901, 0.7402], ["O", 0.8041, 0.8562, 0.5979], ["O", 0.1194, 0.2345, 0.7258], ["O", 0.3176, 0.8293, 0.7573], ["O", 0.2325, 0.6353, 0.6963], ["O", 0.1736, 0.1225, 0.6251], ["Ti", 0.1542, 0.3937, 0.5907], ["Zr", 0.8917, 0.8779, 0.5447], ["O", 0.5956, 0.253, 0.8816], ["Zr", 0.9257, 0.3546, 0.5336], ["O", 0.3336, 0.6113, 0.8203], ["Zr", 0.9694, 0.6219, 0.8715], ["O", 0.7526, 0.0296, 0.8411], ["O", 0.7809, 0.2723, 0.5024], ["O", 0.4893, 0.9555, 0.5016], ["O", 0.9833, 0.7455, 0.5142], ["Zr", 0.0241, 0.0936, 0.747], ["O", 0.863, 0.3725, 0.9824], ["Zr", 0.119, 0.0825, 0.5564], ["O", 0.7574, 0.9952, 0.9432], ["O", 0.4741, 0.2922, 0.7458]]}, "structure_after_r2scan": {"lattice_angstrom": [[11.361, 0.0, 0.0], [0.0, 11.361, 0.0], [0.0, 0.0, 31.502]], "sites_fractional": [["Ge", 0.0347, 0.0167, 0.4527], ["Ge", 0.237, 0.23, 0.4443], ["Ge", 0.016, 0.5048, 0.4388], ["Ge", 0.2278, 0.7129, 0.4565], ["Ge", 0.5267, 0.0117, 0.4509], ["Ge", 0.7361, 0.2245, 0.4477], ["Ge", 0.5305, 0.5118, 0.4569], ["Ge", 0.7291, 0.7364, 0.4568], ["Ge", 0.1321, 0.3695, 0.3991], ["Ge", 0.3825, 0.1178, 0.4057], ["Ge", 0.1319, 0.8653, 0.4096], ["Ge", 0.3815, 0.6181, 0.4121], ["Ge", 0.6281, 0.374, 0.4072], ["Ge", 0.8825, 0.1152, 0.4076], ["Ge", 0.6278, 0.8673, 0.4066], ["Ge", 0.8719, 0.6341, 0.408], ["Ge", 0.9968, 0.2456, 0.3597], ["Ge", 0.2515, 0.9946, 0.3617], ["Ge", 0.9989, 0.7532, 0.3616], ["Ge", 0.2584, 0.5033, 0.3604], ["Ge", 0.5003, 0.2517, 0.3611], ["Ge", 0.751, 0.9962, 0.3615], ["Ge", 0.4962, 0.7482, 0.3623], ["Ge", 0.7525, 0.5021, 0.3618], ["Ge", 0.125, 0.125, 0.3156], ["Ge", 0.375, 0.375, 0.3156], ["Ge", 0.125, 0.625, 0.3156], ["Ge", 0.375, 0.875, 0.3156], ["Ge", 0.625, 0.125, 0.3156], ["Ge", 0.875, 0.375, 0.3156], ["Ge", 0.625, 0.625, 0.3156], ["Ge", 0.875, 0.875, 0.3156], ["Ge", 0.0, 0.0, 0.2705], ["Ge", 0.25, 0.25, 0.2705], ["Ge", 0.0, 0.5, 0.2705], ["Ge", 0.25, 0.75, 0.2705], ["Ge", 0.5, 0.0, 0.2705], ["Ge", 0.75, 0.25, 0.2705], ["Ge", 0.5, 0.5, 0.2705], ["Ge", 0.75, 0.75, 0.2705], ["Ge", 0.125, 0.375, 0.2254], ["Ge", 0.375, 0.125, 0.2254], ["Ge", 0.125, 0.875, 0.2254], ["Ge", 0.375, 0.625, 0.2254], ["Ge", 0.625, 0.375, 0.2254], ["Ge", 0.875, 0.125, 0.2254], ["Ge", 0.625, 0.875, 0.2254], ["Ge", 0.875, 0.625, 0.2254], ["Ge", 0.0, 0.25, 0.1803], ["Ge", 0.25, 0.0, 0.1803], ["Ge", 0.0, 0.75, 0.1803], ["Ge", 0.25, 0.5, 0.1803], ["Ge", 0.5, 0.25, 0.1803], ["Ge", 0.75, 0.0, 0.1803], ["Ge", 0.5, 0.75, 0.1803], ["Ge", 0.75, 0.5, 0.1803], ["Ge", 0.125, 0.125, 0.1352], ["Ge", 0.375, 0.375, 0.1352], ["Ge", 0.125, 0.625, 0.1352], ["Ge", 0.375, 0.875, 0.1352], ["Ge", 0.625, 0.125, 0.1352], ["Ge", 0.875, 0.375, 0.1352], ["Ge", 0.625, 0.625, 0.1352], ["Ge", 0.875, 0.875, 0.1352], ["Ge", 0.9982, 0.0045, 0.0878], ["Ge", 0.2464, 0.2505, 0.086], ["Ge", 0.995, 0.5034, 0.0875], ["Ge", 0.2468, 0.7552, 0.0942], ["Ge", 0.4953, 0.0041, 0.0893], ["Ge", 0.749, 0.2489, 0.0896], ["Ge", 0.496, 0.5027, 0.0911], ["Ge", 0.7491, 0.7536, 0.088], ["Ge", 0.1258, 0.3861, 0.0401], ["Ge", 0.3677, 0.1174, 0.0389], ["Ge", 0.1283, 0.8723, 0.0466], ["Ge", 0.3689, 0.6352, 0.0507], ["Ge", 0.6126, 0.37, 0.0474], ["Ge", 0.8749, 0.1321, 0.0402], ["Ge", 0.6296, 0.8907, 0.0442], ["Ge", 0.8603, 0.6221, 0.0393], ["Ge", 0.976, 0.2846, 0.997], ["Ge", 0.2741, 0.9527, 0.9937], ["Ge", 0.015, 0.7368, 0.0041], ["Ge", 0.2336, 0.5447, 0.0004], ["Ge", 0.5042, 0.2405, 0.9983], ["Ge", 0.7228, 0.0377, 0.9942], ["Ge", 0.4916, 0.7653, 0.0082], ["Ge", 0.7398, 0.4694, 0.9974], ["O", 0.4404, 0.6999, 0.8905], ["O", 0.5671, 0.4681, 0.5958], ["O", 0.4376, 0.4533, 0.6677], ["O", 0.9866, 0.7586, 0.7518], ["Zr", 0.0963, 0.9653, 0.6491], ["O", 0.1149, 0.9636, 0.7192], ["Zr", 0.4341, 0.0151, 0.5568], ["O", 0.1213, 0.6402, 0.9804], ["O", 0.3308, 0.5306, 0.9581], ["O", 0.9894, 0.038, 0.887], ["Ti", 0.8578, 0.3333, 0.7931], ["O", 0.3726, 0.6469, 0.6377], ["O", 0.3551, 0.4245, 0.8749], ["O", 0.4915, 0.1943, 0.5443], ["Zr", 0.6929, 0.8407, 0.8391], ["Zr", 0.6883, 0.1432, 0.5457], ["Zr", 0.6447, 0.0867, 0.8981], ["O", 0.0253, 0.9588, 0.5882], ["Zr", 0.2124, 0.4648, 0.836], ["O", 0.2897, 0.3617, 0.5725], ["O", 0.7977, 0.2218, 0.9002], ["O", 0.8182, 0.7642, 0.8679], ["Ti", 0.2715, 0.9664, 0.7278], ["O", 0.22, 0.3148, 0.7984], ["O", 0.962, 0.3097, 0.8348], ["Ti", 0.5244, 0.5815, 0.6352], ["O", 0.3037, 0.958, 0.8537], ["Zr", 0.5035, 0.4687, 0.7298], ["O", 0.622, 0.1421, 0.7688], ["O", 0.9375, 0.415, 0.4736], ["O", 0.576, 0.9108, 0.8802], ["O", 0.4299, 0.8806, 0.6011], ["Ti", 0.2799, 0.4979, 0.6691], ["O", 0.4851, 0.4436, 0.5048], ["O", 0.8657, 0.9688, 0.7431], ["O", 0.4347, 0.3042, 0.9545], ["O", 0.6306, 0.6223, 0.4735], ["O", 0.4132, 0.1935, 0.8299], ["O", 0.8991, 0.4407, 0.7507], ["O", 0.969, 0.8329, 0.6689], ["O", 0.0153, 0.9799, 0.5064], ["Zr", 0.4855, 0.6011, 0.8312], ["Zr", 0.5486, 0.2769, 0.801], ["O", 0.0871, 0.0796, 0.8008], ["O", 0.0657, 0.7618, 0.8788], ["Zr", 0.4843, 0.563, 0.9297], ["O", 0.1881, 0.8058, 0.6385], ["O", 0.0612, 0.479, 0.547], ["O", 0.2972, 0.1059, 0.7566], ["O", 0.4856, 0.824, 0.6843], ["Ti", 0.0837, 0.2311, 0.6616], ["O", 0.5587, 0.6719, 0.9716], ["Ti", 0.3581, 0.8162, 0.6464], ["O", 0.0297, 0.2397, 0.9477], ["O", 0.7619, 0.2737, 0.5797], ["O", 0.0226, 0.339, 0.6269], ["O", 0.0144, 0.7013, 0.5911], ["Zr", 0.6027, 0.7619, 0.7315], ["Zr", 0.716, 0.391, 0.8906], ["O", 0.5979, 0.7052, 0.6124], ["O", 0.3053, 0.2886, 0.4894], ["O", 0.297, 0.9695, 0.671], ["O", 0.6025, 0.0257, 0.5866], ["O", 0.7138, 0.8491, 0.6857], ["Zr", 0.4027, 0.9062, 0.8998], ["Ti", 0.4004, 0.3273, 0.532], ["Zr", 0.2454, 0.1124, 0.8246], ["Ti", 0.7214, 0.425, 0.5964], ["O", 0.223, 0.9469, 0.9396], ["O", 0.8564, 0.1813, 0.7707], ["O", 0.1316, 0.1351, 0.4689], ["Ti", 0.9805, 0.599, 0.7603], ["O", 0.166, 0.5261, 0.6231], ["O", 0.7701, 0.6861, 0.7362], ["O", 0.2369, 0.742, 0.5112], ["O", 0.2196, 0.2018, 0.8792], ["O", 0.6221, 0.1536, 0.9758], ["Ti", 0.8729, 0.8218, 0.7162], ["O", 0.6492, 0.4581, 0.9511], ["O", 0.6668, 0.8983, 0.7728], ["O", 0.3992, 0.8623, 0.9753], ["O", 0.9494, 0.5945, 0.6939], ["O", 0.1257, 0.5891, 0.4674], ["O", 0.7762, 0.4525, 0.6481], ["Ti", 0.7389, 0.0481, 0.7793], ["Zr", 0.2738, 0.6534, 0.7552], ["Zr", 0.9725, 0.207, 0.889], ["O", 0.7198, 0.3497, 0.8231], ["O", 0.606, 0.5952, 0.6902], ["O", 0.5019, 0.4509, 0.7979], ["Zr", 0.0612, 0.6738, 0.651], ["O", 0.0876, 0.5119, 0.8717], ["Zr", 0.7783, 0.5169, 0.7058], ["O", 0.6684, 0.4079, 0.7372], ["O", 0.3088, 0.4741, 0.7328], ["O", 0.8165, 0.0402, 0.5402], ["O", 0.8175, 0.4916, 0.5582], ["Zr", 0.0887, 0.6593, 0.5365], ["O", 0.4591, 0.6434, 0.7509], ["O", 0.8452, 0.4998, 0.8958], ["O", 0.9734, 0.834, 0.963], ["O", 0.4593, 0.0725, 0.9132], ["O", 0.5811, 0.5132, 0.8768], ["O", 0.7567, 0.8278, 0.4995], ["O", 0.1262, 0.5593, 0.7788], ["O", 0.2688, 0.0583, 0.5503], ["O", 0.9037, 0.5943, 0.8103], ["Zr", 0.6385, 0.8686, 0.6261], ["O", 0.6337, 0.117, 0.4715], ["Zr", 0.0594, 0.8967, 0.913], ["O", 0.044, 0.2539, 0.5507], ["Zr", 0.3892, 0.2565, 0.8937], ["O", 0.6008, 0.7145, 0.8092], ["O", 0.2275, 0.3399, 0.6727], ["O", 0.9851, 0.1024, 0.6752], ["Zr", 0.2705, 0.2914, 0.739], ["O", 0.7835, 0.8498, 0.5957], ["O", 0.0972, 0.2358, 0.7243], ["O", 0.2983, 0.8281, 0.7537], ["O", 0.1992, 0.6316, 0.6953], ["O", 0.1528, 0.1291, 0.623], ["Ti", 0.1356, 0.3954, 0.588], ["Zr", 0.8827, 0.8725, 0.545], ["O", 0.5767, 0.2532, 0.8786], ["Zr", 0.9073, 0.3613, 0.5318], ["O", 0.3104, 0.6112, 0.8182], ["Zr", 0.945, 0.6261, 0.8687], ["O", 0.7336, 0.0308, 0.8384], ["O", 0.7742, 0.2673, 0.4997], ["O", 0.4738, 0.9583, 0.4997], ["O", 0.9697, 0.7436, 0.5088], ["Zr", 0.0048, 0.0931, 0.7455], ["O", 0.8572, 0.3766, 0.9812], ["Zr", 0.1006, 0.0868, 0.553], ["O", 0.7423, 0.9956, 0.9413], ["O", 0.4506, 0.2932, 0.7441]]}, "definitions": "The barrier for holes is the channel's valence edge less the insulator's, and that for electrons is the insulator's conduction edge less the channel's. By our own rule, the glass's valence edge passes over one filled level for every 20 anions, which in oxides usually puts it 0.2 to 0.7 eV under the highest, and with nitrogen can put it further. Its conduction edge passes over up to as many empty levels that are spread over fewer than ten atoms.", "run_times": ["r²SCAN and HSE06 on the channel's crystal in our DFT code (8 atoms): 44 s on 16 vCPUs (Intel Xeon).", "melt, quench and vibrations of the glass with PET-MAD, 6 runs (99 atoms): 1,515 to 1,631 s each on 4 vCPUs (AMD EPYC).", "r²SCAN relaxation of the glass in our DFT code, 6 runs (99 atoms): 95 to 451 s each on 16 vCPUs (AMD EPYC, Intel Xeon).", "levels of the glass in our DFT code, once with HSE06 and twice with dielectric-dependent PBE0, 6 runs (99 atoms): 178 to 382 s each on 16 vCPUs (AMD EPYC, Intel Xeon).", "melt and quench of the insulator on the channel with PET-MAD, 10 runs (224 atoms): 711 to 2,291 s each on 16 vCPUs (AMD EPYC, Intel Xeon).", "r²SCAN relaxation of the stack in our DFT code, 10 runs (224 atoms): 190 to 788 s each on 16 vCPUs (AMD EPYC, Intel Xeon)."]}